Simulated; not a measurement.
{"formula": "Dy3NiGaS7", "space_group": "P6_3", "property": "dielectric response", "method": {"name": "r²SCAN finite displacements for the vibrations and the Born charges, by forces and Berry phases, and HSE06 perturbation theory for the electronic permittivity, at 0 K, in its magnetic order", "program": "our DFT code", "known_error": "In our tests of this method on magnetic insulators in which HSE06 gave a value, most of them with a U, the electronic permittivity was typically 5% from the measured one (12 crystals, whose mean errors reached 10%), and the static one typically 7% (15, many measured at room temperature, whose mean errors reached 21%), but no tested crystal had 4f in the core."}, "notes": ["The indices and the reflectance, at normal incidence, hold well below the gap and above the vibrations, and the polarisability is by Clausius and Mossotti's relation. A single permittivity is a mean over directions, and the single index and the reflectance follow from the mean electronic permittivity. The principal indices are listed lowest first, and the birefringence is their spread.", "Tensors have x along a and y in the plane of a and b, and a Born tensor is that of the atom at its site's listed position, with a row for each direction of the field. An element's sites are numbered in the structure's order.", "The listed frequencies are harmonic, at Γ and transverse, with each degenerate set given once. Stability away from Γ wasn't calculated.", "The static permittivity is for a cell that keeps its shape, so it leaves out any part from a piezoelectric strain.", "The remaining notes are on the crystal's structure and ground state.", "Dy is calculated as trivalent, with its 4f electrons held in the core, so their moment and levels are left out. Its PAW file is pslibrary's, regenerated with an added f projector that was set by agreement with VASP.", "r²SCAN can choose the wrong magnetic order, or give one to a crystal that really has none."], "caution": "Some of these results are doubtful; see the notes after them.", "structure": {"cell": {"a": 9.555, "c": 6.143}, "sites": [["Dy", "6c", 0.1564, 0.3763, 0], ["Ni", "2a", 0, 0, 0.3331], ["Ga", "2b", "1/3", "2/3", 0.4264], ["S", "2b", "1/3", "2/3", 0.7913], ["S", "6c", 0.0875, 0.5666, 0.2691], ["S", "6c", 0.1014, 0.2322, 0.5937]], "relaxed_in": "r²SCAN", "starting_structure": "a calculated one from the Materials Project"}, "values": {"static_permittivity": 14.9, "electronic_permittivity": 6.59, "ionic_permittivity": 8.28, "refractive_index": 2.57, "principal_refractive_indices": [2.548, 2.548, 2.605], "birefringence": 0.057, "reflectance_below_the_gap": 0.193, "electronic_polarisability_Å3_per_formula_unit": 37.7, "static_permittivity_tensor": [[14.8, 0, 0], [0, 14.8, 0], [0, 0, 14.9]], "electronic_permittivity_tensor": [[6.49, 0, 0], [0, 6.49, 0], [0, 0, 6.79]], "born_charges_e": [{"site": "Dy", "mean": 4.06, "tensor": [[3.42, -0.18, 0.19], [-0.07, 5.03, 0.6], [0.13, -0.06, 3.75]]}, {"site": "Ni", "mean": 1.4, "tensor": [[0.93, -0.04, 0], [0.04, 0.93, 0], [0, 0, 2.34]]}, {"site": "Ga", "mean": 2.64, "tensor": [[2.44, 0.04, 0], [-0.04, 2.44, 0], [0, 0, 3.03]]}, {"site": "S1", "mean": -2.41, "tensor": [[-2.26, -0.01, 0], [0.01, -2.26, 0], [0, 0, -2.71]]}, {"site": "S2", "mean": -2.34, "tensor": [[-2.52, 0.24, 0.23], [0.26, -2.43, -0.08], [0.39, -0.08, -2.07]]}, {"site": "S3", "mean": -2.26, "tensor": [[-2.33, -0.01, 0.13], [-0.14, -1.91, -0.57], [0.04, -0.27, -2.56]]}], "infrared_active_frequencies_cm-1": [46, 78, 94, 98, 113, 128, 145, 156, 183, 202, 204, 210, 233, 236, 238, 248, 267, 291, 297, 358, 359, 392], "permittivity_that_each_adds": [0.0, 0.01, 0.48, 0.09, 0.04, 1.41, 0.2, 0.46, 0.14, 1.22, 0.02, 2.4, 0.41, 0.38, 0.03, 0.06, 0.56, 0.1, 0.02, 0.02, 0.14, 0.09], "other_optical_frequencies_cm-1": [69, 70, 86, 88, 94, 117, 125, 142, 155, 174, 186, 197, 206, 233, 248, 249, 257, 261, 266, 293, 301, 361, 367, 392], "highest_polar_longitudinal_frequency_cm-1": 406}, "ground_state": {"method": "r²SCAN", "program": "our DFT code", "energy_above_hull_meV_per_atom": 1, "magnetic_order_without_4f_moments": "antiferromagnetic"}, "notes_on_the_results": {"notes": ["Perturbation theory here doesn't take r²SCAN with spin, so the electronic permittivity is HSE06's, on the same structure. The field's k-mesh was a little too coarse. So HSE06's response is corrected by half of the change that PBEsol+U shows from that mesh to a converged one, since HSE06's electronic permittivity changed by about that share in our tests. Uncorrected, the mean electronic permittivity is 6.47.", "Of the 8.28 that the ions add to the mean permittivity, 2.40 comes from the vibration at 210 cm⁻¹ (kinetic energy 78% S and 12% Ni), 1.41 from that at 128 cm⁻¹ (46% Dy, 24% S and 22% Ni) and 1.22 from that at 202 cm⁻¹ (69% S, 17% Ni and 11% Dy). The lowest vibration that adds 0.1 or more is at 94 cm⁻¹ (78% Dy), and adds 0.48. The polar vibrations' mean frequency, weighted by what each adds and taken over inverse squares, is 167 cm⁻¹.", "The lowest optical vibration's kinetic energy is 89% Dy and 11% S, and the highest one's 78% S and 22% Ga.", "For comparison, the crystal was relaxed again and calculated wholly in PBEsol, with a U of 6.2 eV on Ni. Its volume there is 3.3% smaller. Its gap on the k-mesh is then 1.64 eV. That gives a mean electronic permittivity of 8.11 and a static one of 16.2, with the lowest vibration at 44 cm⁻¹. That relaxation, and any run in PBEsol with phonons or Berry phases, count in this record's times, but not in its values.", "The remaining notes are on the crystal's structure and ground state.", "Without a U, the gap in r²SCAN of a compound with moments on an open d shell can be several times too narrow."]}, "run_times": {"this_property": ["Our DFT code, r²SCAN finite-difference Γ-point phonons with their ground state (24 atoms, 45 k-points, spin-polarised): 23 min on 16 vCPUs (AMD EPYC).", "Our DFT code, r²SCAN single point with Berry-phase polarisation, 25 runs (24 atoms, 45 k-points, spin-polarised): 27 to 71 s each on 16 vCPUs, summing to 20 min.", "Our DFT code, HSE06 single point (24 atoms, 12 k-points, spin-polarised): 4.1 min on 16 vCPUs (Intel Xeon).", "Our DFT code, HSE06 DFPT permittivity and Born charges with their ground state (24 atoms, 12 k-points, spin-polarised): 25 min on 32 vCPUs (Intel Xeon).", "Our DFT code, PBEsol+U single point (24 atoms, 36 k-points, spin-polarised): 98 s on 4 vCPUs (AMD EPYC).", "Our DFT code, PBEsol+U single point, 2 runs (24 atoms, 96 k-points, spin-polarised): 28 to 47 s each on 16 vCPUs.", "Our DFT code, PBEsol+U single point with band energies, 6 runs (24 atoms, 96 k-points, spin-polarised): from 55 s (bands at 9 k-points) to 2.0 min (bands at 59 k-points) on 16 vCPUs, summing to 8.6 min.", "Our DFT code, PBEsol+U DFPT permittivity and Born charges with their ground state (24 atoms, 12 k-points, spin-polarised): 3.1 min on 16 vCPUs (Intel Xeon).", "Our DFT code, PBEsol+U DFPT permittivity and Born charges with their ground state (24 atoms, 45 k-points, 288-point k-mesh for the field's response in a reduced basis, spin-polarised): 4.0 min on 32 vCPUs (AMD EPYC).", "Our DFT code, PBEsol+U relaxation (24 atoms, 36 k-points, spin-polarised, 7 steps): 2.6 min on 16 vCPUs (AMD EPYC).", "Our DFT code, PBEsol+U DFPT Γ-point phonons, permittivity and Born charges with their ground state (24 atoms, 45 k-points, 288-point k-mesh for the field's response in a reduced basis, spin-polarised): 45 min on 32 vCPUs (Intel Xeon).", "Together these used 56 vCPU-hours."]}}